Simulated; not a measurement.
{"material": "amorphous Sb₄₈Ga₈Te₄₄", "nominal_atomic_percent": {"Ga": 8.0, "Sb": 48.0, "Te": 44.0}, "how_its_cells_were_made": "A learned potential (a NEP) cooled 6 melts of about 100 atoms (starting temperature 1200 K) at 0.7 K/ps, under 0.3 GPa, and another, PET-MAD, annealed them. VASP, in r²SCAN+rVV10 without spin, then relaxed each glass's atoms and volume at 0 K. The melts were cooled under a load, which was chosen to bring six trial glasses near their measured densities. So fast a quench leaves more disorder than a real glass has, and the composition may really crystallise or unmix.", "cell": "Number 5 of 6. One cell's values scatter about the glass's.", "atoms_in_the_cell": {"Ga": 8, "Sb": 48, "Te": 44}, "structure": {"method": "A learned potential's quench, last relaxed in r²SCAN+rVV10 by our DFT code.", "cubic_cell_side_angstrom": 14.995, "positions_angstrom": {"Ga": [[1.8, 4.88, 2.14], [14.94, 11.47, 14.49], [5.93, 14.13, 7.7], [10.88, 8.08, 3.39], [14.2, 1.84, 4.6], [14.21, 6.09, 4.38], [5.43, 12.59, 4.1], [11.26, 11.1, 0.76]], "Sb": [[7.94, 12.65, 10.9], [11.01, 13.84, 3.93], [2.99, 4.14, 9.23], [9.93, 13.41, 12.82], [14.67, 5.34, 13.21], [4.1, 12.19, 8.22], [13.34, 2.3, 9.64], [8.66, 6.05, 12.49], [8.74, 4.84, 4.31], [9.62, 1.11, 1.89], [10.21, 5.05, 14.82], [4.31, 4.9, 5.61], [3.6, 9.46, 14.62], [7.64, 3.71, 10.93], [6.11, 6.82, 9.88], [1.97, 1.31, 7.39], [3.57, 0.72, 10.94], [7.79, 9.0, 13.78], [13.65, 13.99, 7.22], [7.05, 9.39, 10.93], [8.07, 13.69, 0.07], [12.61, 4.2, 7.54], [9.28, 1.85, 12.47], [6.01, 6.86, 2.42], [13.65, 13.7, 2.71], [2.35, 6.21, 7.42], [7.22, 0.25, 9.77], [0.42, 4.01, 10.67], [3.79, 13.84, 13.2], [14.57, 8.86, 0.03], [8.39, 2.78, 6.31], [7.43, 0.79, 3.91], [5.86, 3.28, 7.66], [1.78, 9.32, 1.88], [4.71, 9.3, 5.52], [11.52, 3.48, 11.55], [2.43, 9.71, 10.46], [13.18, 8.62, 7.0], [4.09, 2.38, 0.85], [10.97, 6.32, 10.74], [9.86, 12.36, 8.69], [4.02, 5.68, 11.5], [8.26, 2.93, 0.0], [8.75, 8.23, 7.35], [13.57, 10.77, 10.6], [12.97, 3.08, 13.95], [1.6, 2.13, 12.58], [4.02, 8.24, 8.54]], "Te": [[12.83, 13.13, 0.09], [10.54, 10.62, 13.25], [12.08, 1.2, 6.06], [0.85, 14.78, 5.23], [9.23, 7.17, 1.49], [6.48, 11.39, 14.84], [5.42, 14.54, 2.34], [12.24, 12.02, 5.82], [7.53, 13.31, 5.62], [14.94, 10.69, 8.13], [3.24, 6.81, 3.32], [5.63, 10.21, 3.0], [4.73, 10.91, 11.51], [6.26, 0.18, 13.35], [2.65, 2.71, 3.29], [0.33, 8.33, 5.12], [3.25, 12.05, 5.52], [12.17, 13.18, 10.07], [12.54, 7.26, 12.93], [0.54, 12.31, 12.05], [9.42, 11.97, 2.39], [14.17, 0.73, 12.8], [2.3, 0.33, 0.14], [2.71, 4.63, 14.7], [1.94, 14.06, 9.18], [1.91, 12.09, 1.15], [9.77, 0.34, 8.59], [4.61, 1.07, 6.3], [13.87, 1.44, 2.05], [9.69, 4.54, 8.32], [14.29, 5.47, 1.89], [6.72, 10.42, 7.41], [12.77, 9.64, 2.31], [0.26, 3.98, 5.72], [13.91, 6.51, 8.82], [5.32, 3.4, 12.58], [1.75, 8.22, 12.86], [10.86, 3.29, 3.22], [6.38, 6.83, 5.57], [6.49, 4.02, 2.77], [10.55, 9.27, 9.29], [9.34, 9.61, 4.88], [5.47, 7.2, 14.42], [11.72, 6.33, 5.15]]}}, "density": {"method": "The volume that VASP's r²SCAN+rVV10 gave after the learned potential's quench.", "known_error": "It was about 4% under the measured density in 32 chalcogenide glasses and films.", "g_per_cm3": 5.92}, "thermal_conductivity": {"method": "Calculated by the harmonic theory of Allen and Feldman, in r²SCAN+rVV10 without spin, by our plane-wave PAW DFT code. That relaxed the cell's atoms again at its volume, to 0.003 eV/Å, and found its force constants by perturbation theory, at 420 eV and Γ. They were interpolated to 4×4×4 wavevectors. The long-ranged forces of the Born charges are left out in this cell, where the filled and empty levels at that k-point, which may be a defect's, lie within 0.5 eV, and the levels there are smeared by 0.05 eV. A mode's diffusivity sums its couplings to the others by the heat flux, and we gave that sum's delta function a Gaussian's standard deviation of 0.28 meV, which is four spacings of the lower half of the modes. The modes have Bose–Einstein statistics, and the structure is frozen at every temperature. Anharmonicity, the long free paths of sound waves, any electrons' heat and a film's interfaces are left out.", "known_error": "It usually reads low, and it failed its check on changes. For about 35 chalcogenide glasses and films at room temperature, it gave a median of about 0.75 of the measured value, and 0.6 to 1.15 for eight in ten. Most bulk selenides read about 0.7, as did Ge₂Sb₂Te₅, the best-measured film, while one laboratory's films and two Te-rich glasses mostly read high. It followed the changes among bulk Ge–Ga–Se glasses, but among like tellurides it did worse than assuming none. Other temperatures are unchecked, and many such glasses soften or crystallise below 600 K.", "cautions": ["Some of these results are doubtful; see the notes after them."], "at_300_k_w_per_m_k": 0.161, "along_x_y_and_z_at_300_k_w_per_m_k": [0.156, 0.16, 0.167], "by_temperature_w_per_m_k": {"100 K": 0.151, "150 K": 0.157, "200 K": 0.159, "250 K": 0.16, "300 K": 0.161, "400 K": 0.161, "500 K": 0.162, "600 K": 0.162}, "notes_on_the_results": {"cautions": ["In this cell, some interpolated modes away from Γ are imaginary, and are left out."]}}, "run_times": ["r²SCAN+rVV10 relaxation, perturbation theory and Allen–Feldman sums in our DFT code (100 atoms): 5,421 s on 16 vCPUs (AMD EPYC)."]}